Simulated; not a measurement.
{"formula": "LiAl2(OH)6Cl", "space_group": "P6_3/mcm", "property": "band gap under pressure", "method": {"name": "r²SCAN+rVV10, from cells of slightly less and more volume with the shape and atoms relaxed, at 0 K", "program": "dft", "known_error": "In our tests of r²SCAN on nine mostly stiff crystals without moments, the gap's dE/d ln V was on average 1.0 eV from the measured one and its dE/dP 7 meV per GPa, though a soft crystal's error per GPa can be many times that."}, "notes": ["Its molecules, chains or layers are only weakly bound to one another, so the modulus, and any slope per GPa, is rough.", "The remaining notes are on the crystal's structure and ground state.", "The gap in r²SCAN+rVV10 is typically 20 to 30% too narrow, by our tests."], "structure": {"cell": {"a": 5.077, "c": 14.2}, "sites": [["Li", "2b", 0, 0, 0], ["Al", "4d", "1/3", "2/3", 0], ["O", "12k", 0.3656, 0, 0.0684], ["H", "12k", 0.3119, 0, 0.1338], ["Cl", "2a", 0, 0, 0.25]], "relaxed_in": "r²SCAN+rVV10", "starting_structure": "a calculated one from the Materials Project"}, "values": {"gap_slope_with_pressure_meV_per_GPa": 69.4, "gap_slope_with_log_volume_eV": -3.34, "least_direct_gap_slope_with_log_volume_eV": null, "hydrostatic_bulk_modulus_GPa": 48.2}, "ground_state": {"method": "r²SCAN+rVV10", "program": "dft", "energy_above_hull_meV_per_atom": 0, "band_gap_eV": 5.64, "magnetic_order": "none"}, "notes_on_the_results": {"notes": ["With 2% less and more volume (steps of 0.02 in ln V), and the shape and atoms relaxed, the pressure changes by +1.02 and −0.90 GPa, which is a bulk modulus of 48.2 GPa. Each 1% of volume changes a by 0.20% and c by 0.60%.", "The r²SCAN+rVV10 gap changes by +63 meV when squeezed and by −70 meV when stretched, so dE/d ln V is −3.34 eV and dE/dP is 69.4 meV per GPa.", "The least direct gap is given no slope, since the cell folds the bands of a smaller one."]}, "run_times": {"this_property": ["r²SCAN+rVV10 relaxation in a fixed cell, 5 runs (32 atoms, 192 k-points): from 9 s (1 step) to 19 s (5 steps) on 16 vCPUs (AMD EPYC), summing to 72 s.", "r²SCAN+rVV10 single point with band energies, 3 runs (32 atoms, 50 k-points, bands at 16 k-points): 4 to 8 s each on 16 vCPUs (AMD EPYC), summing to 19 s.", "Together these used 24 vCPU-minutes."]}}